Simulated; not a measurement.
{"formula": "EuCu(CO3)2", "space_group": "C2/c", "property": "magnetic ground state among collinear orders", "method": {"name": "r²SCAN", "program": "dft", "known_error": "On compounds whose moments are Eu's in our tests, it told rightly whether a magnet has a net moment or is an antiferromagnet in 40 of 65, gave a net moment to 25 of the 51 antiferromagnets, and gave moments to all 6 that have no magnetic order. Its competing phases and elements may have used any of our builds. Put on one zero, their energies agreed within 0.13 meV per atom in nine of ten, but about one magnetic run in fifty ended in another state."}, "notes": ["The moments are spins alone, and a site's is that within a sphere whose radius is about 0.4 of its atom's shortest bond.", "The polarisation is averaged over about 0.1 eV.", "r²SCAN can make the volume of a compound of divalent Eu 5% too small. It also binds trivalent Eu too weakly, by about 0.6 eV for each Eu atom beyond its usual error, in our test against measurement.", "r²SCAN can give a metal moments that are too large, or that the real one lacks, and can choose the wrong order."], "caution": "Some of these results are doubtful; see the notes after them.", "values": {"magnetic_order": "ferrimagnetic", "kind_of_order_is_decided_in_this_method": true, "net_moment_μB_per_formula_unit": 6.0, "magnetisation_T": 0.62, "site_moments_μB": {"Eu": 6.36, "Cu": -0.33}, "spin_polarisation_at_fermi_level_percent": 100, "whole_band_gap_of_the_insulating_spin_eV": 3.96, "list_of_orders": [{"order": "the ground state's order (spins opposed in none of the Cu–Cu pairs at 4.31 Å, none at 4.70 Å and all of the Cu–Eu pairs at 3.57 Å)", "energy_meV_per_magnetic_atom": -32}, {"order": "spins opposed in none of the Cu–Cu pairs at 4.31 Å, half at 4.70 Å and half of the Cu–Eu pairs at 3.57 Å", "energy_meV_per_magnetic_atom": -27}, {"order": "spins opposed in all of the Cu–Cu pairs at 4.31 Å, none at 4.70 Å and none of the Cu–Eu pairs at 3.57 Å", "energy_meV_per_magnetic_atom": -25}, {"order": "parallel spins", "energy_meV_per_magnetic_atom": 0}]}, "structure": {"cell": {"a": 10.096, "b": 7.706, "c": 6.957, "beta": 123.67}, "sites": [["Eu", "4e", 0, 0.1907, 0.25], ["Cu", "4e", 0, 0.7046, 0.25], ["C", "8f", 0.2379, 0.4413, 0.134], ["O", "8f", 0.1189, 0.0796, 0.6898], ["O", "8f", 0.1359, 0.3159, 0.0721], ["O", "8f", 0.2003, 0.419, 0.5183]], "relaxed_in": "r²SCAN", "starting_structure": "a guess, made by putting other elements into another crystal's structure, and relaxing or resizing it with learned potentials"}, "ground_state": {"method": "r²SCAN", "program": "dft", "energy_above_hull_meV_per_atom": 0}, "notes_on_the_results": {"notes": ["By their coarse meshes of k-points, the list's energies can be several meV off.", "Its Eu has a moment of about 6 μB, which marks it as trivalent, or nearly so. The real trivalent ion has no moment in its ground state, since its orbital moment, which is left out here, cancels its spin. r²SCAN also puts its one empty majority-spin 4f level at or just above the Fermi level, which closes any real gap or makes it far too narrow.", "This is the lowest state found from 22 collinear starts. The list's distances and energies, per Eu, are from rougher runs with fewer k-points, on the structure relaxed from parallel spins. With the full k-points, and relaxed only where that promised a gain, this state lies 32 meV per Eu below parallel spins. Relaxing this order promised next to no gain, so its structure is the one to which the parallel start relaxed. The list leaves out further states, from −25 up.", "It is a half-metal, with its gap in the minority spin. r²SCAN puts europium's filled 4f states too high, which often closes a gap, and then makes its magnetic order and spin polarisation unreliable. In that functional the crystal's electrons nearly fill whole bands, so the real one may well be a semiconductor."]}}